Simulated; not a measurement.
{"formula": "RbIn2AcBr6", "space_group": "R3", "property": "spin–orbit splittings at the band edges", "method": {"name": "r²SCAN with spin–orbit coupling", "program": "dft", "known_error": "In our tests on 11 semiconductors with no atom heavier than tellurium, r²SCAN's split-off energies were typically 5% under the measured ones (in Carrier and Wei, arXiv:cond-mat/0403409), while its gaps are usually too narrow, and its spin splittings have had only one test against measurement (Sakano et al., arXiv:1205.3005)."}, "notes": ["The bands, and so the gap, were made self-consistent with spin–orbit coupling, with no atom moved.", "Coordinates of k are in the reciprocal axes of the conventional cell.", "The remaining notes are on the crystal's structure and ground state.", "The gap of a halide in r²SCAN+rVV10 is typically 25 to 35% too narrow, by our tests."], "caution": "The crystal's structure or ground state is in some doubt; see the notes after the results.", "structure": {"cell": {"a": 8.52, "c": 18.429}, "sites": [["Rb", "3a", 0, 0, 0], ["In", "3a", 0, 0, 0.2426], ["In", "3a", 0, 0, 0.762], ["Ac", "3a", 0, 0, 0.5309], ["Br", "9b", 0.0481, 0.3143, 0.13], ["Br", "9b", 0.08, 0.6842, 0.3103]], "relaxed_in": "r²SCAN+rVV10", "starting_structure": "a calculated one from the Alexandria database"}, "values": {"r²SCAN_gap_without_the_coupling_eV": 3.51, "r²SCAN_gap_with_the_coupling_eV": 3.43, "valence_top_at": "near k = (0, 0, 0.81)", "conduction_bottom_at": "near k = (0.19, 0.35, 0.9)", "valence_spin_splitting_meV": 47, "conduction_spin_splitting_meV": 68}, "ground_state": {"method": "r²SCAN+rVV10", "program": "dft", "energy_above_hull_meV_per_atom": 102, "magnetic_order": "none"}, "notes_on_the_results": {"notes": ["Without the coupling, neither edge is a threefold level that lies clear of the other bands, so no split-off energy is given.", "Spins at the valence edge: the band's two branches lie 47 meV apart, with their spins along [0 0 1]. The edge is a valley away from the k-points at which time reversal makes them meet, so it has no linear coefficient. Of such points the band comes nearest to the edge at Γ, 16 meV lower, near which its branches part by 2αk, with α of 0.11 eV Å across [0 0 1] and 0.08 along it.", "Spins at the conduction edge: the band's two branches lie 68 meV apart. The edge lies 0.149 Å⁻¹ from the zone-boundary point k = (0, 0.5, 1), where time reversal makes them meet, and 57 meV lower than the band there. The mean of the two branches is lower at the edge too, and without the coupling the edge already lies 0.15 Å⁻¹ from that point. So it has been moved by something besides the splitting, and no linear coefficient describes it. Close to that point the band's branches part by 2αk, with α of 0.42 eV Å roughly along [3 −2 0], 0.15 roughly along [2 2 3], and 0.06 at right angles to both, which doesn't count as the edge's.", "The remaining notes are on the crystal's structure and ground state.", "The crystal's relaxation moved far from the starting structure."]}, "run_times": {"this_property": ["r²SCAN single point, 2 runs (10 atoms): 21 s (3×3×3 k-mesh) and 41 s (98 k-points) on 4 vCPUs (Intel Xeon).", "r²SCAN single point with band energies (10 atoms, 3×3×3 k-mesh, bands at 47 k-points): 87 s on 4 vCPUs (Intel Xeon).", "r²SCAN single point with band energies, 2 runs (10 atoms, 3×3×3 k-mesh): 22 s (bands at 55 k-points) and 32 s (bands at 60 k-points) on 16 vCPUs (Intel Xeon).", "r²SCAN+SOC single point with band energies (10 atoms, 3×3×3 k-mesh, with a search for the band edges over many further k-points): 3.4 min on 16 vCPUs (AMD EPYC).", "Together these used 78 vCPU-minutes."]}}